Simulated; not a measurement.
{"formula": "Fr3BeH5", "space_group": "I4/mcm", "property": "spin–orbit splittings at the band edges", "method": {"name": "r²SCAN with spin–orbit coupling", "program": "dft", "known_error": "In our tests on 11 semiconductors with no atom heavier than tellurium, r²SCAN's split-off energies were typically 5% under the measured ones (in Carrier and Wei, arXiv:cond-mat/0403409), while its gaps are usually too narrow, and its spin splittings have had only one test against measurement (Sakano et al., arXiv:1205.3005)."}, "notes": ["The bands, and so the gap, were made self-consistent with spin–orbit coupling, with no atom moved.", "The crystal has an inversion, which with time reversal keeps every level twofold, so no band's spins are split.", "Coordinates of k are in the reciprocal axes of the conventional cell.", "The remaining notes are on the crystal's structure and ground state.", "Nearly all the compounds of Fr from which the hull is built are copies of like elements' compounds, so a missing competing phase is likelier than usual.", "The gap in r²SCAN is typically 20 to 30% too narrow, by our tests."], "values": {"r²SCAN_gap_without_the_coupling_eV": 2.88, "r²SCAN_gap_with_the_coupling_eV": 2.86, "valence_top_at": "Γ", "conduction_bottom_at": "near k = (0.16, 0.16, 0)", "valence_spin_splitting_meV": 0, "valence_spin_splitting_coefficient_α_eV_Å": 0, "conduction_spin_splitting_meV": 0, "conduction_spin_splitting_coefficient_α_eV_Å": 0}, "structure": {"cell": {"a": 8.297, "c": 12.052}, "sites": [["Fr", "4a", 0, 0, 0.25], ["Fr", "8h", 0.1764, 0.6764, 0], ["Be", "4b", 0, 0.5, 0.25], ["H", "4c", 0, 0, 0], ["H", "16l", 0.1028, 0.6028, 0.3212]], "relaxed_in": "r²SCAN", "starting_structure": "a guess, made by putting other elements into another crystal's structure, with its cell estimated from like compounds, by learned potentials and a fit to DFT's volumes"}, "ground_state": {"method": "r²SCAN", "program": "dft", "energy_above_hull_meV_per_atom": 10, "magnetic_order": "none"}, "notes_on_the_results": {"notes": ["Without the coupling, neither edge is a threefold level that lies clear of the other bands, so no split-off energy is given."]}, "run_times": {"this_property": ["r²SCAN+SOC single point with band energies (18 atoms, 3×3×3 k-mesh, with a search for the band edges over many further k-points): 4.8 min on 16 vCPUs (Intel Xeon)."]}}